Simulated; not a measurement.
{"formula": "W2MoCr", "space_group": "P4/mmm", "property": "optical response and colour of a metal", "method": {"name": "r²SCAN", "program": "dft", "known_error": "In our tests on 21 metals, its reflectance near 633 nm missed the measured one by 4 percentage points in the median, but by 19 to 28 in copper, TiN and AuAl₂, and in an earlier test by 38 in VN."}, "notes": ["The spectrum is that of independent particles, without local fields or spin–orbit coupling. The free electrons' damping isn't calculated, but taken as 0.1 eV. The transitions between bands are smeared by 0.1 eV, and their lifetimes, which would smooth peaks and dips, are left out.", "A reflectance is a flat surface's at normal incidence, and the colour is that of its mirror reflection in daylight. They and ε are means over polarisations. The film is free-standing and has that mean ε, and the sunlight is AM1.5G. The sphere is far smaller than the wavelength, and a value for a range is a mean over photon energy. The dip is the lowest clear local minimum from 390 to 750 nm, and its place is only rough.", "These are the figures of the magnetic order that is given, and can change much with that order. The plasma energy and colour can be far off if the moments are false.", "The lowest plasmon is taken as the first energy at which ε₁ rises through zero with an ε₂ under 2, or under 5 if that zero is sharp. The strongest peak of energy loss can lie far higher. Over 8 eV ε₁ often grazes zero, so the plasmon can be many eV wide, and another zero could have counted. Its energy hasn't been tested against measurement.", "The remaining notes are on the crystal's structure and ground state.", "r²SCAN puts the magnetic metals Cr, Fe and Co too low in energy beside many of their compounds, so one that has been made can seem unstable, most of all where that element is among its competing phases."], "caution": "The crystal's structure or ground state is in some doubt; see the notes after the results.", "values": {"unscreened_plasma_energy_of_free_electrons_eV": 5.72, "polarisation_of_plasmon_and_onset": "none, as they are those of the mean ε", "lowest_plasmon_eV": 15.82, "interband_onset_eV": null, "reflectance_percent": {"450 nm": 59, "550 nm": 57, "633 nm": 54, "650 nm": 55}, "permittivity_at_633_nm": {"ε1": 4.4, "ε2": 25}, "dip_in_reflectance": {"wavelength_nm": 620, "reflectance_percent": 54}, "interband_ε2": {"0.5 eV": 54, "0.75 eV": 98, "1 eV": 60, "1.25 eV": 40, "1.5 eV": 30, "2 eV": 24, "3 eV": 24, "5 eV": 21}, "colour_CIELAB": {"L*": 80, "a*": -1, "b*": -2, "C*": 2}, "sunlight_absorbed_by_an_opaque_piece_percent": 36, "daylight_through_a_10_nm_film_percent": 15, "width_of_hyperbolic_range_eV": 0.0, "absorption_of_a_small_sphere_in_water_um2_per_um3": {"400 to 700 nm": 9.3, "700 to 1350 nm": 3.9}, "mean_interband_ε2_from_800_to_2500_nm": 59}, "structure": {"cell": {"a": 3.09, "c": 6.178}, "sites": [["W", "2g", 0, 0, 0.2589], ["Mo", "1c", 0.5, 0.5, 0], ["Cr", "1d", 0.5, 0.5, 0.5]], "relaxed_in": "r²SCAN", "starting_structure": "a calculated one from the Alexandria database"}, "ground_state": {"method": "r²SCAN", "program": "dft", "energy_above_hull_meV_per_atom": 109, "magnetic_order": "ferromagnetic", "kind_of_order_is_decided_in_this_method": false}, "notes_on_the_results": {"notes": ["The mean ε₁ first rises through zero at 0.65 eV, but with an ε₂ of 92 that is too damped to count as a plasmon. The lowest zero that is sharp, or has little loss, is the plasmon at 15.82 eV.", "Up to 8 eV, the mean ε₂ of the transitions between bands has a local peak of 100 at 0.8 eV. It is already over 1 at 0.3 eV, the lowest energy that is looked at, so no onset is given. A clear window, in which it stays under 1 just above the plasmon, is looked for only where the plasmon lies under 5 eV.", "The absorption of a small sphere of it in water has no strong, clear peak between 0.5 and 5 eV, but rises to 25 μm² per μm³ by 5 eV. The sphere's plasmon needs ε₁ near −3.5 and a small ε₂.", "From 2.69 eV to 2.81 eV, ε₁ is negative for one polarisation and positive for another, and that is the widest of several such stretches. But to count as hyperbolic it has to be larger in size than ε₂ in both, and no such range is 0.05 eV wide. Within that stretch it comes nearest at 2.78 eV, where ε is 0.53 + 28i across c and −0.35 + 27i along c.", "The remaining notes are on the crystal's structure and ground state.", "The magnetic order is undecided, since the lowest states are too close to rank with confidence. DFT often gives a metal weak moments that the real one lacks, so this one's may not be real."]}, "run_times": {"this_property": ["r²SCAN single point with independent-particle optics (4 atoms, 3,584 k-points, 1,792-point k-mesh for the optics, 69 bands, k·p interpolation between the k-points, spin-polarised): 1.8 min on 4 vCPUs (AMD EPYC)."]}}